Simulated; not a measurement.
{"formula": "HfZr5In2", "space_group": "Pbam", "property": "plasma frequency and Fermi velocity", "method": {"name": "r²SCAN", "program": "The DFT code and BoltzTraP2 26.3.1", "known_error": "In our tests on 28 metals, its plasma frequencies missed the measured ones by 13% in the median and were mostly too high, most of all in the magnets Fe and FeSn, at 1.7 and 2.6 times the measured."}, "notes": ["BoltzTraP2 interpolated the bands from 704 irreducible k-points. The sums over the Fermi surface are at 300 K, without spin–orbit coupling. The plasma frequency is Drude's, unscreened. All electrons are taken to have one mean free path λ, which isn't calculated. Correlations that make electrons heavier are left out."], "structure": {"cell": {"a": 6.301, "b": 12.606, "c": 4.459}, "sites": [["Hf", "2a", 0, 0, 0], ["Zr", "2c", 0, 0.5, 0], ["Zr", "4g", 0.0002, 0.249, 0], ["Zr", "4h", 0.249, 0.8757, 0.5], ["In", "4h", 0.2507, 0.6248, 0.5]], "relaxed_in": "r²SCAN", "starting_structure": "a calculated one from the Alexandria database"}, "values": {"plasma_frequency_eV": 3.4, "rms_fermi_velocity_1e5_m_per_s": 3.78, "resistivity_times_mean_free_path_1e-16_ohm_m2": 16.5, "lowest_plasma_frequency_eV": 3.36, "highest_plasma_frequency_eV": 3.43, "resistivity_times_mean_free_path_along_best_axis_1e-16_ohm_m2": 16.2, "resistivity_times_mean_free_path_along_worst_axis_1e-16_ohm_m2": 16.8}, "ground_state": {"method": "r²SCAN", "program": "dft", "energy_above_hull_meV_per_atom": 3, "magnetic_order": "none"}, "notes_on_the_results": {"notes": ["The plasma frequency is 3.43 eV along c, 3.42 along b and 3.36 along a, with a root mean square of 3.40. On their own k-mesh, these sums have 0.69 states per eV and atom at the Fermi level.", "The resistivity times λ is 16.2 × 10⁻¹⁶ Ω m² along c, 16.6 along b and 16.8 along a, with a harmonic mean of 16.5."]}, "run_times": {"this_property": ["r²SCAN single point with band energies, 7 runs (16 atoms, 140 k-points): from 17 s (bands at 50 k-points) to 57 s (bands at 704 k-points) on 16 vCPUs (AMD EPYC), summing to 4.3 min.", "BoltzTraP2, band interpolation and Boltzmann transport, 4 runs (16 atoms): from 3 s (12 bands, 50 irreducible k-points) to 5 s (14 bands, 704 irreducible k-points) on 4 vCPUs (Intel Xeon), summing to 15 s.", "Together these used 71 vCPU-minutes."]}}